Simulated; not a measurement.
{"series": "GaN with 16 X on cation sites, in a cell of 48 formula units, as a film at +2% strain", "what_changes": "the element X", "about": "These values are gathered from the members' own records, and the series may have further members that aren't given here. A pair of members is compared in the methods that have both. The methods disagree on it if two put it in opposite orders, each by more than any stated margin, and it's otherwise too close to tell if one is within that margin. Signs are counted likewise. A percentage is null where the mean size is within the margin. Agreement between methods doesn't show that they're right.", "quantities": [{"quantity": "the wurtzite phase's gap, in eV", "methods_and_checks": ["DFT, from structures that the learned potential PET-MAD proposed. Each semilocal functional has its own relaxations, and any other method is a single point on those of r²SCAN+rVV10. A film is a bulk cell, strained from its own composition's stress-free wurtzite phase. The gap counts a defect's level. The nearest checks against measurements follow. The HSE06 gap, against AlScN, AlBN, AlYN and ZnMgO films: 12% off on 13 values (mark 10%); the changes are 39% off; 7 of 8 go the right way. This missed our marks."], "members": [{"member": "Sc", "r²SCAN+rVV10": 2.62, "r²SCAN": 2.64, "PBEsol": 2.19, "LDA": 2.38, "HSE06": 3.42}, {"member": "Y", "r²SCAN+rVV10": 2.03, "r²SCAN": 2.04, "PBEsol": 1.63, "LDA": 1.79, "HSE06": 2.8}, {"member": "Gd", "r²SCAN+rVV10": 1.97, "r²SCAN": 1.98, "PBEsol": 1.57, "LDA": 1.72, "HSE06": 2.74}, {"member": "La", "r²SCAN+rVV10": 1.47, "r²SCAN": 1.47, "PBEsol": 1.09, "LDA": 1.18, "HSE06": 2.25}, {"member": "Lu", "r²SCAN+rVV10": 2.11, "r²SCAN": 2.12, "PBEsol": 1.7, "LDA": 1.89, "HSE06": 2.91}, {"member": "In", "r²SCAN+rVV10": 1.17, "r²SCAN": 1.17, "PBEsol": 0.79, "LDA": 0.97, "HSE06": 1.97}], "agreement": {"margin": 0.03, "all methods": {"on_each_member's_sign": {"agree": 6, "disagree": 0}, "on_each_pair's_order": {"agree": 15, "disagree": 0}}, "r²SCAN against r²SCAN+rVV10": {"on_each_member's_sign": {"agree": 6, "disagree": 0}, "on_each_pair's_order": {"agree": 15, "disagree": 0}, "mean_difference": 0.00833, "mean_absolute_difference_as_percent_of_the_mean_size": 0.4, "mean_absolute_difference_in_changes_between_members_as_percent_of_their_mean_size": 1.4}, "PBEsol against r²SCAN+rVV10": {"on_each_member's_sign": {"agree": 6, "disagree": 0}, "on_each_pair's_order": {"agree": 15, "disagree": 0}, "mean_difference": -0.4, "mean_absolute_difference_as_percent_of_the_mean_size": 21.1, "mean_absolute_difference_in_changes_between_members_as_percent_of_their_mean_size": 3.7}, "LDA against r²SCAN+rVV10": {"on_each_member's_sign": {"agree": 6, "disagree": 0}, "on_each_pair's_order": {"agree": 15, "disagree": 0}, "mean_difference": -0.24, "mean_absolute_difference_as_percent_of_the_mean_size": 12.7, "mean_absolute_difference_in_changes_between_members_as_percent_of_their_mean_size": 5.9}, "HSE06 against r²SCAN+rVV10": {"on_each_member's_sign": {"agree": 6, "disagree": 0}, "on_each_pair's_order": {"agree": 15, "disagree": 0}, "mean_difference": 0.787, "mean_absolute_difference_as_percent_of_the_mean_size": 41.5, "mean_absolute_difference_in_changes_between_members_as_percent_of_their_mean_size": 2.8}}}, {"quantity": "the barrier to uniform reversal by the layered hexagonal structure, in meV per formula unit", "methods_and_checks": ["DFT, from structures that the learned potential PET-MAD proposed. Each semilocal functional has its own relaxations, and any other method is a single point on those of r²SCAN+rVV10. A film is a bulk cell, strained from its own composition's stress-free wurtzite phase. A barrier is its top over the starting state, so it leaves out the larger climb from any lower structure on the way. Barriers have no measured values. The nearest checks against measurements follow, for r²SCAN+rVV10. The steepest slope of a uniform reversal's energy against its polarisation, in stress-free cells, against alloy films' coercive fields: 4.0 times as large on 9 values (mark 50%). This missed our marks. In clamped AlScN it's 6 times. Films switch by nuclei and moving walls. That slope's relative changes, against those of coercive fields: the changes are 39% off; 12 of 14 go the right way. This met our marks."], "members": [{"member": "Sc", "r²SCAN+rVV10": 217.4, "r²SCAN": 226.0, "PBEsol": 200.3, "LDA": 203.0, "HSE06": 228.8}, {"member": "Y", "r²SCAN+rVV10": 253.4, "r²SCAN": 255.4, "PBEsol": 231.7, "LDA": 241.9, "HSE06": 256.8}, {"member": "Gd", "r²SCAN+rVV10": 281.6, "r²SCAN": 279.7, "PBEsol": 259.1, "LDA": 272.1, "HSE06": 287.3}, {"member": "La", "note": "No value, as the reversed state had 1 of its 24 columns turn back."}, {"member": "Lu", "r²SCAN+rVV10": 249.7, "r²SCAN": 255.6, "PBEsol": 232.5, "LDA": 240.2, "HSE06": 270.6}, {"member": "In", "r²SCAN+rVV10": 424.5, "r²SCAN": 423.2, "PBEsol": 409.1, "LDA": 428.5, "HSE06": 433.0}], "agreement": {"margin": 2.0, "all methods": {"on_each_member's_sign": {"agree": 5, "disagree": 0}, "on_each_pair's_order": {"agree": 9, "disagree": 1}}, "r²SCAN against r²SCAN+rVV10": {"on_each_member's_sign": {"agree": 5, "disagree": 0}, "on_each_pair's_order": {"agree": 9, "disagree": 0, "too_close_to_tell": 1}, "mean_difference": 2.66, "mean_absolute_difference_as_percent_of_the_mean_size": 1.4, "mean_absolute_difference_in_changes_between_members_as_percent_of_their_mean_size": 6.3}, "PBEsol against r²SCAN+rVV10": {"on_each_member's_sign": {"agree": 5, "disagree": 0}, "on_each_pair's_order": {"agree": 9, "disagree": 0, "too_close_to_tell": 1}, "mean_difference": -18.8, "mean_absolute_difference_as_percent_of_the_mean_size": 6.6, "mean_absolute_difference_in_changes_between_members_as_percent_of_their_mean_size": 4.2}, "LDA against r²SCAN+rVV10": {"on_each_member's_sign": {"agree": 5, "disagree": 0}, "on_each_pair's_order": {"agree": 9, "disagree": 0, "too_close_to_tell": 1}, "mean_difference": -8.18, "mean_absolute_difference_as_percent_of_the_mean_size": 3.4, "mean_absolute_difference_in_changes_between_members_as_percent_of_their_mean_size": 8.7}, "HSE06 against r²SCAN+rVV10": {"on_each_member's_sign": {"agree": 5, "disagree": 0}, "on_each_pair's_order": {"agree": 9, "disagree": 1}, "mean_difference": 9.98, "mean_absolute_difference_as_percent_of_the_mean_size": 3.5, "mean_absolute_difference_in_changes_between_members_as_percent_of_their_mean_size": 9.1}}}, {"quantity": "the barrier on the lowest free path found, in meV per formula unit", "methods_and_checks": ["DFT, from structures that the learned potential PET-MAD proposed. Each semilocal functional has its own relaxations, and any other method is a single point on those of r²SCAN+rVV10. A film is a bulk cell, strained from its own composition's stress-free wurtzite phase. A barrier is its top over the starting state, so it leaves out the larger climb from any lower structure on the way. On a free path the rows of atoms needn't reverse in step, so its barrier depends on the cell's size. The main method is r²SCAN+rVV10. The other methods have only the saddle that is highest in the main one. Barriers have no measured values. The nearest checks against measurements follow, for r²SCAN+rVV10. The steepest slope of a uniform reversal's energy against its polarisation, in stress-free cells, against alloy films' coercive fields: 4.0 times as large on 9 values (mark 50%). This missed our marks. In clamped AlScN it's 6 times. Films switch by nuclei and moving walls. That slope's relative changes, against those of coercive fields: the changes are 39% off; 12 of 14 go the right way. This met our marks."], "members": [{"member": "Sc", "r²SCAN+rVV10": 75.8, "r²SCAN": 73.3, "PBEsol": 71.2, "LDA": 74.4, "HSE06": 72.5}, {"member": "Y", "r²SCAN+rVV10": 50.4, "r²SCAN": 46.8, "PBEsol": 48.1, "LDA": 51.5, "HSE06": 45.1}, {"member": "Gd", "r²SCAN+rVV10": 49.7, "r²SCAN": 45.4, "PBEsol": 47.1, "LDA": 51.0, "HSE06": 42.4}, {"member": "La", "note": "No value, for a reason that its own record gives."}, {"member": "Lu", "r²SCAN+rVV10": 67.0, "r²SCAN": 63.0, "PBEsol": 63.0, "LDA": 67.7, "HSE06": 59.6}, {"member": "In", "r²SCAN+rVV10": 100.8, "r²SCAN": 94.5, "PBEsol": 93.7, "LDA": 100.6, "HSE06": 92.0}], "agreement": {"margin": 2.0, "all methods": {"on_each_member's_sign": {"agree": 5, "disagree": 0}, "on_each_pair's_order": {"agree": 9, "disagree": 0, "too_close_to_tell": 1}}, "r²SCAN against r²SCAN+rVV10": {"on_each_member's_sign": {"agree": 5, "disagree": 0}, "on_each_pair's_order": {"agree": 9, "disagree": 0, "too_close_to_tell": 1}, "mean_difference": -4.14, "mean_absolute_difference_as_percent_of_the_mean_size": 6.0, "mean_absolute_difference_in_changes_between_members_as_percent_of_their_mean_size": 6.5}, "PBEsol against r²SCAN+rVV10": {"on_each_member's_sign": {"agree": 5, "disagree": 0}, "on_each_pair's_order": {"agree": 9, "disagree": 0, "too_close_to_tell": 1}, "mean_difference": -4.12, "mean_absolute_difference_as_percent_of_the_mean_size": 6.0, "mean_absolute_difference_in_changes_between_members_as_percent_of_their_mean_size": 9.1}, "LDA against r²SCAN+rVV10": {"on_each_member's_sign": {"agree": 5, "disagree": 0}, "on_each_pair's_order": {"agree": 9, "disagree": 0, "too_close_to_tell": 1}, "mean_difference": 0.3, "mean_absolute_difference_as_percent_of_the_mean_size": 1.4, "mean_absolute_difference_in_changes_between_members_as_percent_of_their_mean_size": 5.3}, "HSE06 against r²SCAN+rVV10": {"on_each_member's_sign": {"agree": 5, "disagree": 0}, "on_each_pair's_order": {"agree": 9, "disagree": 0, "too_close_to_tell": 1}, "mean_difference": -6.42, "mean_absolute_difference_as_percent_of_the_mean_size": 9.3, "mean_absolute_difference_in_changes_between_members_as_percent_of_their_mean_size": 10.3}}}, {"quantity": "the polarisation that reverses by the layered hexagonal structure, in μC/cm²", "methods_and_checks": ["DFT, from structures that the learned potential PET-MAD proposed. Each semilocal functional has its own relaxations, and any other method is a single point on those of r²SCAN+rVV10. A film is a bulk cell, strained from its own composition's stress-free wurtzite phase. The nearest checks against measurements follow, for r²SCAN+rVV10. The polarisation, against the remanent one of AlScN, AlBN, AlYN, AlGdN, GaScN and ZnMgO films: 7% off on 15 values (mark 10%); the changes are 37% off; 6 of 6 go the right way. This met our marks."], "members": [{"member": "Sc", "r²SCAN+rVV10": 105.3, "r²SCAN": 106.1, "PBEsol": 105.6, "LDA": 106.6}, {"member": "Y", "r²SCAN+rVV10": 95.3, "r²SCAN": 95.7, "PBEsol": 95.2, "LDA": 96.5}, {"member": "Gd", "r²SCAN+rVV10": 97.7, "r²SCAN": 97.8, "PBEsol": 97.3, "LDA": 98.9}, {"member": "La", "note": "No value, as the reversed state had 1 of its 24 columns turn back."}, {"member": "Lu", "r²SCAN+rVV10": 100.5, "r²SCAN": 100.9, "PBEsol": 100.8, "LDA": 102.3}, {"member": "In", "r²SCAN+rVV10": 116.2, "r²SCAN": 115.8, "PBEsol": 116.3, "LDA": 118.6}], "agreement": {"margin": 0.3, "all methods": {"on_each_member's_sign": {"agree": 5, "disagree": 0}, "on_each_pair's_order": {"agree": 10, "disagree": 0}}, "r²SCAN against r²SCAN+rVV10": {"on_each_member's_sign": {"agree": 5, "disagree": 0}, "on_each_pair's_order": {"agree": 10, "disagree": 0}, "mean_difference": 0.26, "mean_absolute_difference_as_percent_of_the_mean_size": 0.4, "mean_absolute_difference_in_changes_between_members_as_percent_of_their_mean_size": 5.5}, "PBEsol against r²SCAN+rVV10": {"on_each_member's_sign": {"agree": 5, "disagree": 0}, "on_each_pair's_order": {"agree": 10, "disagree": 0}, "mean_difference": 0.04, "mean_absolute_difference_as_percent_of_the_mean_size": 0.2, "mean_absolute_difference_in_changes_between_members_as_percent_of_their_mean_size": 3.6}, "LDA against r²SCAN+rVV10": {"on_each_member's_sign": {"agree": 5, "disagree": 0}, "on_each_pair's_order": {"agree": 10, "disagree": 0}, "mean_difference": 1.58, "mean_absolute_difference_as_percent_of_the_mean_size": 1.5, "mean_absolute_difference_in_changes_between_members_as_percent_of_their_mean_size": 6.1}}}]}